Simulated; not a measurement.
{"formula": "Tl3Y3USe8", "space_group": "R-3m", "property": "electric field gradients and quadrupole couplings", "method": {"name": "r²SCAN+rVV10", "program": "dft", "known_error": "In our tests on 74 crystals, none a known magnet or with a U, 83 quadrupole couplings lay typically 10% from the measured ones, but small ones can be far off, and in four salts with nearly degenerate d orbitals Fe's Mössbauer splittings were mostly 1.6 to 3 times too large."}, "notes": ["The gradients are for atoms at rest. Vzz is the tensor's principal value of largest size. A site's number counts its element's sites in the structure's order.", "Spin–orbit coupling is left out, which can move the gradients at and beside Tl and U. In our tests it moved some heavy elements' by next to nothing, and Bi's in Bi₂Se₃ by over half.", "We haven't compared a gradient at Tl with measurement, so the known error doesn't cover it.", "The remaining notes are on the crystal's structure and ground state.", "A partly filled 5f shell has several states in r²SCAN, and a calculation can end in one that is up to 0.1 eV per atom above the lowest, with another gap and another ranking of the magnetic orders.", "The ground state's moments on uranium are the spins alone, without the orbital moments that spin–orbit coupling brings. The real moments on uranium, and their order, may be quite different, or they may vanish.", "r²SCAN puts the filled 5f levels of uranium too high and the empty ones too low, so the real gap may be much wider than r²SCAN's. The ground state leaves out spin–orbit coupling, which may narrow or close its gap.", "r²SCAN+rVV10 can choose the wrong magnetic order, or give one to a crystal that really has none."], "caution": "The crystal's structure or ground state is in some doubt; see the notes after the results.", "values": {"sites": {"Tl": {"Vzz_1e21_V_per_m2": -6.15, "asymmetry": 0.11}, "Y": {"Vzz_1e21_V_per_m2": 1.19, "asymmetry": 0.25}, "U": {"Vzz_1e21_V_per_m2": null}, "Se1": {"Vzz_1e21_V_per_m2": 2.59, "asymmetry": 0.05, "Vzz_axis": "along c"}, "Se2": {"Vzz_1e21_V_per_m2": -4.6, "asymmetry": 0.62}}}, "structure": {"cell": {"a": 8.275, "c": 23.082}, "sites": [["Tl", "9d", 0.5, 0, 0.5], ["Y", "9e", 0.5, 0, 0], ["U", "3a", 0, 0, 0], ["Se", "6c", 0, 0, 0.2648], ["Se", "18h", 0.1659, 0.8341, 0.0682]], "relaxed_in": "r²SCAN+rVV10", "starting_structure": "a calculated one from the Alexandria database"}, "ground_state": {"method": "r²SCAN+rVV10", "program": "dft", "energy_above_hull_meV_per_atom": null, "magnetic_order": "ferromagnetic", "kind_of_order_is_decided_in_this_method": false}, "notes_on_the_results": {"notes": ["In 10²¹ V/m², Vzz comes out as +5.94 (asymmetry 0.12) at U. That isn't given as a value, since the f shell may be partly filled, and this calculation can't be relied on for which of its orbitals are filled.", "By Löwdin's projections, Se1's p orbital along the axis of Vzz holds 1.54 electrons, and the two across it 1.59 each on average; Se2's p orbital along the axis of Vzz holds 1.55 electrons, and the two across it 1.53 each on average. These counts move charge from anions to cations, so they compare only between sites with like neighbours, and to about 0.03 electron. In our tests an imbalance of under 0.2 electron followed the gradient poorly.", "The gradients are those of the magnetic state, whose order, uneven filling of the orbitals or slight distortion can give a site a gradient or an asymmetry that the structure's symmetry forbids. Where it makes a site's atoms differ, the largest is given. Vzz runs from −4.60 to −4.33 at Se2 and from +1.10 to +1.19 at Y.", "The remaining notes are on the crystal's structure and ground state.", "The magnetic order is undecided, since the lowest states are too close to rank with confidence. The spins lie 8.3 Å or more apart and hardly couple, so they would be paramagnetic at all but the lowest temperatures.", "An order of the f orbitals shifts atoms by up to 0.02 Å, which is averaged out in the structure that is given.", "The f electrons can settle in several states here, and a plain start needn't reach the lowest. So after a first relaxation and search of the magnetic orders, the DFT code searched for it, on coarse settings and with no symmetry imposed. The r²SCAN+rVV10 structure and order were then found again, starting from that search's orbitals, which may have less symmetry than the structure that is given. A lower state may still exist, as in a larger cell. The crystal isn't compared with competing phases, since their orbitals weren't searched in that way. The ground state wasn't run with spin–orbit coupling, since such a run can't be started from chosen orbitals here."]}, "run_times": {"this_property": ["r²SCAN+rVV10 single point with electric field gradients (30 atoms, 48 k-points, spin-polarised): 7.3 min on 16 vCPUs (Intel Xeon).", "r²SCAN+rVV10 single point (30 atoms, 48 k-points, spin-polarised): 4.6 min on 16 vCPUs (Intel Xeon).", "Together these used 3.2 vCPU-hours."]}}